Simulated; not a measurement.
{"material": "amorphous SiO₂/largely crystalline HfO₂ with an oxide layer of 75% Li and 25% Ga", "family": "dipole layers between amorphous silica and largely crystalline hafnia", "design": {"dopant": "Li", "codopant": "Ga", "share": 25}, "added_cations_1e14_per_cm2": {"Ga": 1.81, "Li": 5.44}, "method": "Learned potentials made this structure. NEP89 quenched the two films, and PET-MAD relaxed them, and then, with every mass set to 25 u, melted the middle of the stack at 5000 K, held it at 3200 K for 4.5 ps, cooled it to 1400 K in 9 ps and then to 100 K, and relaxed it. r²SCAN at 500 eV (PAW, Γ point, dipole correction) then relaxed it for up to 12 steps, towards 0.12 eV/Å. Atoms tagged 0 stayed where the potentials put them, and those tagged 2 moved as one body. The undoped stacks' and crystalline oxides' values were calculated beforehand in the DFT code, with the same PAW files. A threshold shift is the vacuum step of a blank, which is the same stack with a layer of HfO₂, less this stack's.", "check_against_measurements": "This method missed its check: for six elements, differences between mean shifts were 0.32 V off, where 0.25 was allowed and predicting no change gives 0.44. That supports a large change's direction, and not its size. The other quantities are unchecked. No measured shift was compared for Ga. No measured shift was compared for Li.", "limits": "There is no silicon channel, gate metal or fixed charge, and the layer was put at the interface by hand. The potentials have no explicit long-range electrostatics. PET-MAD's energies favour large dipoles more than r²SCAN's do, so it probably exaggerates differences between layers. The slab's free faces can set its gap. The melt's height is fixed by an assumed volume for each oxide, which the added thickness mostly repeats.", "note": "This is one small glass. Its step scatters from glass to glass by 0.6 to 1.2 V, depending on the layer, so only the mean of many is a prediction. A state's shares are as the DFT code divides it among the atoms, and another division would give other shares.", "zero_of_the_shifts": "The blank only adds HfO₂ to HfO₂, which should shift nothing, yet its vacuum step lies 0.26 ± 0.05 V from that of the stack with no layer, for an unknown cause. So the zero of these shifts is unsure by about that much, and those from the blank were mostly more negative than the measured ones.", "threshold_shift_of_all_cells_V": {"mean": -0.715, "standard_error": 0.075, "cells": 126, "mean_from_the_stack_with_no_layer": -0.449}, "r2SCAN": {"vacuum_step_hafnia_less_silica_eV": -1.418, "slab_gap_eV": 3.282, "highest_filled_state_shares": {"O": 0.93, "Si": 0.04, "Hf": 0.0, "Li": 0.02, "Ga": 0.0}, "lowest_empty_state_shares": {"O": 0.4, "Si": 0.0, "Hf": 0.59, "Li": 0.0, "Ga": 0.0}, "threshold_shift_V": -0.488, "largest_force_left_eV_per_angstrom": 0.103, "dopants": {"Ga": {"effective_coordination_number": 4.36, "oxygen_bond_angstrom": 1.873, "share_of_its_oxygens_on_Si": 0.38, "share_of_its_oxygens_on_Hf": 0.62}, "Li": {"effective_coordination_number": 3.42, "oxygen_bond_angstrom": 1.984, "share_of_its_oxygens_on_Si": 0.48, "share_of_its_oxygens_on_Hf": 0.7}}, "Si_O_Si_bridges": 41, "oxygens_on_one_Si": 14, "O_O_bonds": 0}, "structure_from_the_learned_potentials": {"cell_angstrom": [10.5, 10.5, 28.0], "elements": "O O O O O Si O Si O O O O Si O Si O Si O Si O O O O Si O Si Si Si O Si O O O Si O Si Si O Si Si O O Si O O Si O Si O O O O O O O Si Si O O O O Si O O O O O O Si O O Si O Hf O O O O Hf Hf O O Hf O O Hf O O Hf O Hf O O O O O Hf O Hf O O O O O O O Hf O O O Hf Hf Hf O O Hf O Hf Hf O O O Hf Hf Hf O O O O O O Hf Hf Hf O O Hf O O O O O O Hf Li Li Ga O O Ga Li O Li O Li O O Li", "tags": "00010111010101100110000000010110111000000010110111001100010111111011110112222121121122112121222212112222122121122112121222111122211211121111121211111111111111", "positions_angstrom": [[1.98, 3.914, 8.013], [7.871, 2.614, 8.13], [5.545, 5.747, 6.635], [5.066, 7.952, 10.384], [4.013, 0.08, 6.054], [1.27, 1.362, 12.191], [3.556, 5.424, 10.317], [0.628, 4.479, 11.815], [9.98, 6.447, 5.253], [9.491, 2.972, 14.338], [4.756, 4.007, 8.402], [0.47, 2.327, 16.585], [0.583, 4.335, 8.742], [6.856, 9.813, 10.009], [3.89, 8.707, 11.28], [0.914, 9.46, 8.992], [7.845, 2.907, 6.516], [0.768, 2.934, 12.104], [2.013, 0.024, 9.573], [8.814, 4.104, 5.994], [8.344, 1.584, 5.68], [6.611, 7.559, 8.312], [1.002, 4.284, 5.599], [5.262, 9.753, 6.671], [1.362, 9.98, 6.478], [8.335, 0.04, 6.202], [10.143, 5.045, 6.093], [9.599, 2.092, 15.674], [5.351, 8.254, 6.047], [2.594, 4.714, 17.15], [0.321, 0.47, 13.046], [2.798, 0.661, 8.306], [9.819, 5.012, 12.671], [7.466, 0.451, 11.006], [2.832, 1.286, 12.685], [9.176, 7.733, 5.891], [5.084, 4.227, 6.833], [10.095, 8.07, 7.188], [2.203, 3.553, 6.425], [0.196, 9.522, 7.543], [6.27, 3.27, 6.265], [4.989, 9.603, 8.258], [6.959, 3.376, 11.412], [9.394, 0.018, 7.458], [8.744, 1.053, 10.191], [4.397, 4.037, 9.985], [2.123, 1.965, 6.12], [3.097, 6.038, 11.728], [6.499, 1.794, 11.273], [5.831, 4.382, 10.848], [6.756, 10.362, 6.542], [8.835, 9.25, 5.274], [2.742, 7.611, 11.574], [4.581, 9.395, 12.522], [10.26, 2.956, 8.915], [2.582, 0.539, 6.707], [6.294, 7.138, 6.764], [3.247, 9.886, 10.407], [7.734, 7.048, 6.083], [3.245, 3.207, 17.363], [8.306, 3.568, 10.529], [8.788, 4.272, 13.684], [7.399, 3.868, 12.922], [1.865, 5.308, 12.476], [1.286, 1.004, 10.58], [10.331, 5.324, 7.696], [3.725, 2.753, 10.506], [0.634, 4.946, 10.246], [8.827, 2.491, 9.426], [5.929, 5.62, 15.54], [3.7, 4.014, 6.016], [5.932, 8.729, 9.242], [8.509, 2.75, 16.743], [1.815, 7.32, 21.22], [5.313, 0.637, 22.747], [0.065, 0.951, 20.921], [5.312, 3.444, 22.685], [9.174, 4.884, 18.112], [8.816, 2.07, 21.215], [7.264, 8.416, 18.494], [3.259, 0.788, 15.693], [1.813, 0.638, 22.742], [4.823, 3.901, 18.618], [4.333, 5.96, 12.797], [5.316, 8.697, 22.693], [5.316, 7.321, 21.224], [1.155, 4.783, 17.912], [6.138, 3.165, 17.114], [3.566, 9.986, 22.319], [1.759, 7.414, 19.082], [0.067, 9.988, 22.317], [6.318, 10.31, 17.564], [3.564, 0.952, 20.927], [8.815, 5.885, 22.745], [5.31, 5.884, 22.747], [7.069, 8.729, 20.742], [4.309, 5.021, 14.537], [0.065, 6.204, 20.925], [2.228, 1.146, 17.394], [5.329, 7.79, 19.015], [1.813, 5.884, 22.74], [3.564, 6.204, 20.925], [1.811, 3.444, 22.68], [7.064, 6.205, 20.932], [3.695, 5.567, 17.984], [3.558, 3.474, 20.73], [0.062, 4.733, 22.309], [6.816, 7.568, 12.985], [0.064, 8.724, 20.739], [8.854, 7.368, 19.175], [10.295, 3.155, 18.414], [3.561, 4.734, 22.311], [5.314, 2.07, 21.218], [5.43, 0.452, 14.418], [4.019, 8.204, 16.65], [7.066, 9.987, 22.323], [5.424, 2.021, 19.146], [1.814, 2.069, 21.211], [7.429, 4.829, 16.95], [1.818, 8.695, 22.688], [8.814, 3.446, 22.683], [0.06, 3.475, 20.726], [9.873, 9.341, 16.423], [3.462, 8.4, 18.552], [0.022, 6.499, 18.437], [0.098, 7.404, 16.757], [7.063, 3.478, 20.732], [7.065, 0.955, 20.933], [8.816, 8.696, 22.697], [3.586, 10.342, 18.12], [8.757, 9.72, 17.994], [7.063, 4.735, 22.316], [7.065, 1.607, 18.061], [4.853, 9.969, 16.167], [6.238, 8.804, 15.191], [8.82, 0.638, 22.744], [7.422, 7.246, 14.797], [1.452, 2.084, 19.044], [6.242, 5.235, 18.459], [2.608, 5.179, 15.611], [8.81, 1.947, 19.101], [3.574, 8.728, 20.737], [9.138, 8.287, 14.789], [8.816, 7.324, 21.225], [9.301, 10.219, 13.5], [10.354, 10.09, 19.27], [3.935, 1.485, 14.075], [7.428, 7.097, 16.989], [7.652, 10.287, 12.464], [6.204, 9.452, 13.346], [10.358, 6.707, 14.95], [0.92, 10.145, 17.396], [4.025, 1.19, 11.196], [8.504, 5.326, 14.928], [5.222, 6.62, 17.245], [4.467, 3.206, 14.191], [9.309, 0.54, 15.449], [5.936, 6.474, 11.713]]}, "structure_after_r2SCAN": {"cell_angstrom": [10.5, 10.5, 28.0], "elements": "O O O O O Si O Si O O O O Si O Si O Si O Si O O O O Si O Si Si Si O Si O O O Si O Si Si O Si Si O O Si O O Si O Si O O O O O O O Si Si O O O O Si O O O O O O Si O O Si O Hf O O O O Hf Hf O O Hf O O Hf O O Hf O Hf O O O O O Hf O Hf O O O O O O O Hf O O O Hf Hf Hf O O Hf O Hf Hf O O O Hf Hf Hf O O O O O O Hf Hf Hf O O Hf O O O O O O Hf Li Li Ga O O Ga Li O Li O Li O O Li", "tags": "00010111010101100110000000010110111000000010110111001100010111111011110112222121121122112121222212112222122121122112121222111122211211121111121211111111111111", "positions_angstrom": [[1.98, 3.914, 8.013], [7.871, 2.614, 8.13], [5.545, 5.747, 6.635], [5.063, 7.925, 10.361], [4.013, 0.08, 6.054], [1.3, 1.334, 12.198], [3.556, 5.361, 10.318], [0.663, 4.452, 11.81], [9.98, 6.447, 5.253], [9.515, 2.906, 14.29], [4.756, 4.007, 8.402], [0.485, 2.222, 16.519], [0.583, 4.335, 8.742], [6.859, 9.794, 10.003], [3.891, 8.671, 11.264], [0.914, 9.46, 8.992], [7.845, 2.907, 6.516], [0.823, 2.911, 12.095], [2.02, 0.013, 9.569], [8.814, 4.104, 5.994], [8.344, 1.584, 5.68], [6.611, 7.559, 8.312], [1.002, 4.284, 5.599], [5.262, 9.753, 6.671], [1.362, 9.98, 6.478], [8.335, 0.04, 6.202], [10.143, 5.045, 6.093], [9.613, 2.001, 15.611], [5.351, 8.254, 6.047], [2.611, 4.591, 17.122], [0.35, 0.469, 13.086], [2.798, 0.661, 8.306], [9.845, 4.969, 12.653], [7.489, 0.422, 10.995], [2.865, 1.229, 12.674], [9.176, 7.733, 5.891], [5.084, 4.227, 6.833], [10.095, 8.07, 7.188], [2.203, 3.553, 6.425], [0.196, 9.522, 7.543], [6.27, 3.27, 6.265], [4.989, 9.603, 8.258], [6.972, 3.343, 11.414], [9.394, 0.018, 7.458], [8.756, 1.034, 10.172], [4.411, 3.988, 9.981], [2.123, 1.965, 6.12], [3.124, 6.0, 11.722], [6.527, 1.76, 11.288], [5.838, 4.338, 10.85], [6.756, 10.362, 6.542], [8.835, 9.25, 5.274], [2.756, 7.566, 11.554], [4.594, 9.348, 12.507], [10.26, 2.956, 8.915], [2.582, 0.539, 6.707], [6.294, 7.138, 6.764], [3.246, 9.844, 10.39], [7.734, 7.048, 6.083], [3.247, 3.075, 17.326], [8.313, 3.544, 10.529], [8.821, 4.219, 13.661], [7.418, 3.839, 12.92], [1.898, 5.274, 12.484], [1.29, 0.97, 10.592], [10.331, 5.324, 7.696], [3.766, 2.681, 10.477], [0.649, 4.936, 10.25], [8.831, 2.478, 9.418], [5.943, 5.512, 15.481], [3.7, 4.014, 6.016], [5.93, 8.722, 9.234], [8.536, 2.661, 16.69], [1.823, 7.18, 21.172], [5.321, 0.497, 22.7], [0.073, 0.81, 20.873], [5.32, 3.304, 22.637], [9.191, 4.771, 18.066], [8.824, 1.93, 21.167], [7.252, 8.295, 18.458], [3.279, 0.697, 15.646], [1.821, 0.497, 22.695], [4.87, 3.751, 18.53], [4.368, 5.929, 12.775], [5.325, 8.557, 22.646], [5.324, 7.181, 21.176], [1.176, 4.667, 17.891], [6.161, 3.037, 17.04], [3.574, 9.845, 22.271], [1.766, 7.291, 19.032], [0.075, 9.847, 22.269], [6.294, 10.18, 17.509], [3.573, 0.811, 20.879], [8.824, 5.744, 22.697], [5.318, 5.743, 22.699], [7.077, 8.589, 20.694], [4.303, 4.958, 14.5], [0.073, 6.063, 20.877], [2.223, 1.023, 17.335], [5.338, 7.653, 18.984], [1.822, 5.743, 22.693], [3.573, 6.064, 20.877], [1.819, 3.304, 22.632], [7.072, 6.065, 20.884], [3.728, 5.437, 17.937], [3.566, 3.333, 20.682], [0.07, 4.593, 22.262], [6.851, 7.517, 12.928], [0.073, 8.584, 20.691], [8.859, 7.26, 19.125], [10.307, 3.041, 18.362], [3.569, 4.594, 22.263], [5.322, 1.929, 21.17], [5.477, 0.389, 14.402], [4.043, 8.059, 16.608], [7.074, 9.847, 22.275], [5.488, 1.887, 19.091], [1.822, 1.929, 21.164], [7.454, 4.708, 16.894], [1.826, 8.555, 22.641], [8.822, 3.305, 22.636], [0.068, 3.335, 20.679], [9.821, 9.256, 16.389], [3.474, 8.256, 18.501], [0.025, 6.389, 18.388], [0.072, 7.325, 16.736], [7.071, 3.338, 20.684], [7.073, 0.814, 20.886], [8.825, 8.556, 22.649], [3.562, 10.197, 18.057], [8.724, 9.649, 17.969], [7.071, 4.594, 22.268], [7.104, 1.461, 17.977], [4.836, 9.846, 16.115], [6.203, 8.69, 15.13], [8.828, 0.498, 22.696], [7.407, 7.156, 14.741], [1.45, 1.939, 18.993], [6.27, 5.108, 18.397], [2.603, 5.054, 15.582], [8.816, 1.835, 19.048], [3.582, 8.587, 20.69], [9.122, 8.207, 14.743], [8.824, 7.183, 21.177], [9.341, 10.116, 13.443], [10.355, 9.989, 19.211], [3.982, 1.419, 14.056], [7.416, 7.012, 16.94], [7.688, 10.234, 12.437], [6.233, 9.4, 13.311], [10.308, 6.651, 14.952], [0.898, 10.042, 17.297], [4.067, 1.135, 11.193], [8.546, 5.263, 14.911], [5.24, 6.498, 17.199], [4.477, 3.152, 14.133], [9.264, 0.456, 15.413], [5.973, 6.434, 11.663]]}, "run_times": ["melt and quench of 2 cells with the learned potential PET-MAD, 64 runs (158 atoms): 2,067 to 6,569 s each on 4 vCPUs (AMD EPYC, Intel Xeon).", "r²SCAN relaxation, 126 runs (158 atoms): 96 to 869 s each on 16 vCPUs (AMD EPYC, Intel Xeon).", "HSE06 single point, 4 runs (158 atoms): 362 to 880 s each on 16 vCPUs (AMD EPYC, Intel Xeon)."]}